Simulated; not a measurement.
{"formula": "Mg13Au2", "space_group": "P-1", "property": "Mössbauer parameters", "of": {"nucleus": "197Au"}, "method": {"name": "r²SCAN", "program": "dft", "known_error": "Those of linear gold(I) were 11 to 38% too small, and those of square-planar gold(III) up to 1.9 mm/s off, most of all where the measured one is near zero."}, "notes": ["Spin–orbit coupling is left out, which can move the gradients at and beside Au. In our tests it moved some heavy elements' by next to nothing, and Bi's in Bi₂Se₃ by over half.", "The line was fitted to shifts from −1.47 to +2.45 mm/s, so one outside that range may be further off."], "caution": "The crystal's structure or ground state is in some doubt; see the notes after the results.", "structure": {"cell": {"a": 6.078, "b": 7.356, "c": 8.106, "alpha": 67.55, "beta": 89.6, "gamma": 78.04}, "sites": [["Mg", "1a", 0, 0, 0], ["Mg", "2i", 0.0412, 0.5779, 0.6472], ["Mg", "2i", 0.1857, 1.0007, 0.6521], ["Mg", "2i", 0.2887, 0.0969, 0.2551], ["Mg", "2i", 0.2303, 0.5763, 1.012], ["Mg", "2i", 0.4292, 0.2236, 0.8676], ["Mg", "2i", 0.4757, 0.3423, 0.4272], ["Au", "2i", 0.1907, 0.7205, 0.3117]], "relaxed_in": "r²SCAN", "starting_structure": "a calculated one from the Alexandria database"}, "values": {"sites": {"Au": {"isomer_shift_mm_per_s": null, "quadrupole_splitting_mm_per_s": -0.65, "Vzz_1e21_V_per_m2": -5.63, "asymmetry": 0.7, "Vzz_axis": "at 25° to its shortest bond (to Mg)"}}}, "ground_state": {"method": "r²SCAN", "program": "dft", "energy_above_hull_meV_per_atom": 54, "magnetic_order": "none"}, "notes_on_the_results": {"notes": ["The parameters are for atoms at rest. Velocities are for the γ ray of 77.3 keV. The splitting has the sign of eQVzz, for the ground level's tabulated quadrupole moment Q of +547 mb (Stone, IAEA, INDC(NDS)-0833, 2021).", "At Au the isomer shift comes out as +5.68 mm/s.", "By Löwdin's projections in the DFT code, Au's d orbitals hold 9.83 electrons, and dxy + dx²−y² − (dxz + dyz)/2 − dz² is +0.01, with z along the axis of Vzz. These counts move charge from anions to cations, so they compare only between sites with like neighbours, and to about 0.03 electron. A positive imbalance makes Vzz more positive, but uneven p orbitals, which aren't counted, often outweigh it.", "The isomer shift is against a source in Pt, from the density at the nucleus by a straight line that is fitted to the measured shifts of 12 sites. It misses those by nearly a fifth of their range, so the shift isn't given as a value.", "The remaining notes are on the crystal's structure and ground state.", "The crystal's relaxation moved far from the starting structure."]}, "run_times": {"this_property": ["r²SCAN single point with electric field gradients (15 atoms, 648 k-points): 70 s on 16 vCPUs (Intel Xeon).", "r²SCAN single point with electric field gradients on a coarser k-mesh as a check (15 atoms, 280 k-points): 2.6 min on 4 vCPUs (Intel Xeon).", "r²SCAN single point (15 atoms, 280 k-points): 52 s on 16 vCPUs (Intel Xeon).", "Together these used 43 vCPU-minutes."]}}